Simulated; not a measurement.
{"formula": "LaIrBr", "space_group": "P-3m1", "property": "relaxed structure and formation energy", "method": {"name": "r²SCAN+rVV10", "program": "dft", "known_error": "On layered crystals in our tests, it missed measured formation enthalpies by 0.08 eV per atom and volumes by 1.9% on average. Its competing phases and elements may have used any of our builds. Put on one zero, their energies agreed within 0.13 meV per atom in nine of ten, but about one magnetic run in fifty ended in another state."}, "notes": ["A learned potential took the relaxation's first steps, and DFT finished it. No distortion of lower symmetry was looked for, except any that an order of spins or orbitals brings, so the crystal may be unstable against one.", "The values with spin–orbit coupling rest on a further run, with no atom moved. All the others leave it out.", "The hull is built from a list of measured and predicted phases of these elements, in the same method. Most of those were relaxed by a learned potential and then loosely by DFT, which in a few left the potential's cell as it was.", "In our tests the cohesive energies of 22 transition metals missed by 0.4 eV per atom on average, and a compound carries its elements' errors in proportion.", "The states at the Fermi level are averaged over about 0.1 eV.", "The formation energy is relative to double hcp La, fcc Ir and solid Br₂."], "values": {"formation_energy_eV_per_atom": -1.456, "energy_above_hull_meV_per_atom": 12, "cohesive_energy_eV_per_atom": 5.89, "band_gap_eV": 0.0, "states_at_fermi_level_per_eV_per_atom": 0.23, "unenhanced_sommerfeld_coefficient_mJ_per_K2_per_mol_of_atoms": 0.54, "density_g_per_cm3": 7.89, "volume_Å3_per_atom": 28.83, "magnetic_order": "none", "formation_energy_with_spin_orbit_eV_per_atom": -1.449, "band_gap_with_spin_orbit_eV": 0.0, "states_at_fermi_level_with_spin_orbit_per_eV_per_atom": 0.25, "dimensions_of_bonding": 2, "is_polar": false, "nearest_neighbours_Å": {"Ir–Ir": 2.51, "La–Br": 3.13, "La–Ir": 3.13}, "neighbours": {"La": "6 Ir (3 at 3.13 and 3 at 3.19 Å), 3 Br at 3.13 Å and 1 La at 3.84 Å", "Ir": "3 Ir at 2.51 Å and 6 La (3 at 3.13 and 3 at 3.19 Å)", "Br": "3 La at 3.13 Å [BrLa₃ trigonal pyramid]"}, "lowest_mixture_of_other_formulas": [{"formula": "La6IrBr11", "space_group": "C2/m", "share_of_atoms": 0.545, "formation_energy_eV_per_atom": -2.052, "structure_is_by_analogy": true}, {"formula": "LaIr2", "space_group": "Fd-3m", "share_of_atoms": 0.455, "formation_energy_eV_per_atom": -0.768, "structure_is_from": "the Materials Project"}], "energy_above_that_mixture_meV_per_atom": 12}, "structure": {"cell": {"a": 4.343, "c": 10.591}, "sites": [["La", "2c", 0, 0, 0.1813], ["Ir", "2d", "1/3", "2/3", 0.0046], ["Br", "2d", "1/3", "2/3", 0.6417]], "relaxed_in": "r²SCAN+rVV10", "before_relaxation": {"source": "a calculated one from the Alexandria database", "space_group": "C2/m", "cell": {"a": 7.583, "b": 4.381, "c": 11.116, "beta": 91.77}, "sites": [["La", "4i", 0.0081, 0, 0.1735], ["Ir", "4i", 0.3335, 0, 0.0037], ["Br", "4i", 0.3177, 0, 0.6575]]}}, "notes_on_the_results": {"notes": ["The crystal's relaxation began in space group C2/m with 6 atoms in the primitive cell, and ended within 0.03 Å of the higher symmetry of space group P-3m1.", "Through its 3 Br, La shares corners with 6 La (La–Br–La 88°). That count leaves out Ir.", "The strongest bonds, judged by their lengths, form layers, and the shortest contact between those is Br–Br at 3.91 Å.", "No other structure of this formula was found to lie lower.", "No lower state came from starting with parallel or opposed spins.", "It has no gap, as the valence and conduction bands overlap, by at least 0.49 eV.", "With spin–orbit coupling it has no gap, as the valence and conduction bands overlap by at least 0.52 eV. Without it there is none, as they overlap by at least 0.49 eV. The two overlaps come from different k-points, so a change in them needn't all be the coupling's."]}, "run_times": {"relaxation_and_ground_state": ["The learned potential PET-MAD, first guess at the structure, which DFT may not use (6 atoms): 14 s on 4 vCPUs (AMD EPYC).", "r²SCAN+rVV10 single point, 4 runs (6 atoms): from 8 s (192 k-points, light settings) to 17 s (240 k-points, light settings) on 4 vCPUs (Intel Xeon), summing to 49 s.", "r²SCAN+rVV10 single point, 6 runs (spin-polarised, light settings): from 6 s (6 atoms, 192 k-points) to 28 s (12 atoms, 96 k-points) on 16 vCPUs (Intel Xeon), summing to 88 s.", "r²SCAN+rVV10 relaxation, 2 runs (6 atoms): 13 s (225 k-points, 7 steps) and 35 s (576 k-points, 5 steps) on 16 vCPUs (Intel Xeon).", "r²SCAN+rVV10 single point with band energies, 2 runs (6 atoms, 243 k-points): 8 s (bands at 338 k-points) and 19 s (bands at 1,215 k-points) on 16 vCPUs (Intel Xeon).", "r²SCAN+rVV10 single point with band energies (6 atoms, 243 k-points, bands at 12 k-points): 14 s on 4 vCPUs (Intel Xeon).", "r²SCAN+rVV10 single point with density of states (6 atoms, 144 k-points, 1,152-point k-mesh for the density of states): 8 s on 16 vCPUs (Intel Xeon).", "r²SCAN+rVV10+SOC single point with density of states (6 atoms, 144 k-points, 1,152-point k-mesh for the density of states): 37 s on 16 vCPUs (Intel Xeon).", "r²SCAN+rVV10+SOC single point with band energies (6 atoms, 144 k-points, bands at 13 k-points): 19 s on 16 vCPUs (Intel Xeon).", "Together these used 66 vCPU-minutes."]}}